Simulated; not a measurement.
{"formula": "HfOS", "space_group": "P2_13", "property": "point defect", "of": {"defect": "interstitial H"}, "method": {"name": "DD-RSH-CAM supercell at one k-point, with the atoms held where r²SCAN left them after a search in PBEsol, and corrected for its size", "program": "VASP 6.6.1, with our DFT code for the band gap and the permittivities, and pydefect 0.10.1 for the correction", "known_error": "Hydrogen's levels were 0.13 eV from measured ones on average in eight semiconductors, though in wide gaps it came out deep where a shallow state is also seen."}, "notes": ["Charges from +1 to −1 were calculated, in a supercell of 48 atoms whose images lie 9.8 Å apart. There, at one mean-value k-point, away from Γ, VASP relaxed eleven defect structures with PBEsol, and then, with r²SCAN, the best at each charge that the defect held. A relaxation stops, often at its first step in the second functional, once it is predicted to gain under 4 meV more in the first or 8 meV in the second, and that gain is counted. One that runs out of steps may have up to 50 meV left. The size correction (after Kumagai and Oba) uses a static permittivity of 15.4.", "Only its likeliest places were calculated, so a lower one may have been missed. Only the nearest neighbours are listed, so longer bonds may be left out.", "The remaining notes are on the crystal's structure and ground state.", "The gap in r²SCAN is typically 20 to 30% too narrow, by our tests.", "With spin–orbit coupling a gap in r²SCAN is usually too narrow, so it needn't be nearer the real one than the gap without."], "caution": "The crystal's structure or ground state is in some doubt; see the notes after the results.", "structure": {"cell": {"a": 5.681}, "sites": [["Hf", "4a", 0.32, 0.32, 0.32], ["O", "4a", 0.9048, 0.9048, 0.9048], ["S", "4a", 0.5812, 0.5812, 0.5812]], "relaxed_in": "r²SCAN", "starting_structure": "a calculated one from the Materials Project"}, "values": {"host_band_gap_eV": 4.36, "stable_charges": [1, -1], "transition_levels": [{"charges": "+1/-1", "above_valence_band_eV": 3.22, "below_conduction_band_eV": 1.15}]}, "ground_state": {"method": "r²SCAN", "program": "our DFT code", "energy_above_hull_meV_per_atom": 0, "magnetic_order": "none"}, "notes_on_the_results": {"notes": ["VASP then ran DD-RSH-CAM on three of the defect's structures and on the perfect cell, with the atoms held. Those are the states that were stable in r²SCAN or might become so, and the hybrid hasn't tested any other charge. The valence-band top is the perfect cell's highest level, moved by r²SCAN's step from its k-point to the true top, and the gap of 4.4 eV is DD-RSH-CAM's by our DFT code. These values leave out spin–orbit coupling, which narrows the ground state's gap by 0.11 eV. DD-RSH-CAM's share of exact exchange falls from 100% at short range to 15% at long range, which is the inverse of the crystal's electronic permittivity, and is half way between at 0.3 Å. Where a band edge is made of d levels whose shell isn't full, DD-RSH-CAM's gap can be far too wide: by 1 to 3 eV in the monoxides from MnO to NiO (Liu et al., 2020, J. Phys.: Condens. Matter 32, 015502). In our tests it is 0.7 eV too wide in TiO₂, whose shell is empty, and in LiCoO₂, whose cobalt has no moment, it is 6.5 eV where HSE06 gives 4.2.", "As the Fermi level rises through the gap, the defect's charge goes from +1 to −1. (+1/−1) lies 3.22 eV above the valence-band top and 1.15 eV below the conduction-band bottom. It takes more than one electron at once (negative U), and there the charge 0 lies 0.79 eV higher.", "Counting from the valence-band top, the study from r²SCAN's energies, in HSE06's gap of 4.0 eV, has (+1/−1) at 2.84 eV. That puts (+1/−1) 1.17 eV below HSE06's conduction-band bottom.", "At a charge of +1, it has 1 O at 1.00 Å. At a charge of −1, it has 2 Hf at 1.82 to 1.93 Å, 1 O at 2.02 Å and 1 S at 2.12 Å.", "The remaining notes are on the crystal's structure and ground state.", "Learned potentials relaxed some other structures of this formula and put them higher, and DFT didn't calculate them, so one may still be lower."]}, "run_times": {"this_property": ["Our DFT code, r²SCAN DFPT permittivity and Born charges with their ground state (12 atoms, 54 k-points, further k-points of its own for the field's response): 22 s on 4 vCPUs (AMD EPYC).", "Our DFT code, RPA@r²SCAN dielectric matrix at one q-point with its ground state (12 atoms, 4 k-points, 765 empty bands, 150 eV screening cutoff): 10 s on 16 vCPUs (AMD EPYC).", "Our DFT code, DD-RSH-CAM single point (12 atoms, 32 k-points): 20 s on 16 vCPUs (AMD EPYC).", "Our DFT code, DD-RSH-CAM's screened stand-in single point with band energies (12 atoms, 32 k-points, bands at 2 k-points): 40 s on 16 vCPUs (AMD EPYC).", "Our DFT code, r²SCAN single point (12 atoms, 54 k-points): 14 s on 4 vCPUs (Intel Xeon).", "Our DFT code, HSE06 single point with band energies (12 atoms, 32 k-points, bands at 2 k-points): 25 s on 16 vCPUs (AMD EPYC).", "Our DFT code, r²SCAN single point with band energies (12 atoms, 5×5×5 k-mesh, bands at 4 k-points): 9 s on 4 vCPUs (AMD EPYC).", "Our DFT code, r²SCAN DFPT Γ-point phonons, permittivity and Born charges with their ground state (12 atoms, 54 k-points, further k-points of its own for the field's response): 19 s on 16 vCPUs (AMD EPYC).", "pydefect, finite-size charge corrections, 16 runs: 2 to 4 s each on 4 vCPUs, summing to 43 s.", "Its runs, timed or not, include those on the perfect crystal, and the semilocal search for the defect's structures."]}}